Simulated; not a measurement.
{"material": "Cu(001) on LaAlO₃(10−10) (rhombohedral perovskite structure)", "family": "metal films on oxides and halides", "design": {"metal": "Cu(001)", "substrate": "LaAlO3(10-10)"}, "interface": "Cu(001) on LaAlO₃(10−10) (rhombohedral perovskite structure)", "metal_structure": "fcc", "model": "A clean film on a clean face, at 0 K. It is strained to a common cell with at least six of its atoms to a layer, and never to a smaller one or a multiple of that, even where the two lattices match, so it usually meets the face at many different sites. The work of adhesion is the work to part them, or twice the metal's surface energy if that is less. The contact angle follows from it by the Young–Dupré equation.", "method": "r²SCAN+rVV10 with PAW at 450 eV, in the DFT code. The learned potential PET-MAD searched for the face's reconstruction and the film's placing, and DFT relaxed the lowest that it found, with the ceramic's lower half held and the film's outer layers rigid. There is no dipole correction. Each material's crystal and surface energy, and an insulator's band edges, were calculated once beforehand, and aren't among this design's timed runs.", "check_against_measurements": {"summary": "The work of adhesion was compared with published wetting, mostly read at second hand (Harding 1970, Ogino 1973, Li 1992, Gladkikh 2015, and others). Nearly all is of liquid drops, whose works were divided by 0.78, the median ratio of the liquids' measured tensions to the calculated surface energies. On 46 pairs, changes were 0.73 J/m² off, against 0.84 for predicting none, but changes of substrate alone were no better than predicting none, and Fe, Co and Ni on silica came out about 1 J/m² too low. So the least change is supported only for a change of metal. A single contact angle, fitted to all pairs, does better, at 0.60. Pairs that reacted in the laboratory were left out, though some are allowed here, such as Ti on MgO. The angle was not scored, and the height and the barrier are unchecked. Three pairs that were found later, on Y₂O₃ and BaTiO₃, were missed by 0.4 to 0.6 J/m², and leave those figures nearly as they are. Only 16 of the listed crystals were compared, so the rest are unchecked, as are films of Sb, Bi and compounds.", "properties": {"work of adhesion": {"bar": "missed, with an error in a change of 0.73 J/m² where at most 0.45 was allowed, and 73% of signs right where 80% were needed", "least_change_taken_as_resolved": "0.8 J/m²"}}, "failed": {"a work of adhesion's change between two substrates": "an error in a change of 0.68 J/m², against a bar of 0.45 and 0.60 for predicting no change"}}, "known_limit": "The work to part is the strained film's, while the metal's surface energy is the unstrained one. The contact angle, the cap on the work of adhesion and any interface energy therefore mix the two, and may be biased where the strain changes the film's area by over 5%, as it does in this cell. The size of that bias wasn't calculated.", "work_of_adhesion_J_per_m2": 1.0, "work_to_part_J_per_m2": 1.0, "work_to_part_before_sides_relax_J_per_m2": 1.42, "work_to_part_by_PET_MAD_J_per_m2": 0.75, "given_back_as_sides_relax_J_per_m2": {"film": 0.13, "ceramic": 0.29}, "contact_angle_degrees": 120, "metal_surface_energy_J_per_m2": 2.02, "ceramic_surface_energy_mean_of_both_faces_J_per_m2": 1.86, "first_layer_above_highest_ceramic_atom_angstrom": 1.42, "first_layer_to_nearest_ceramic_atom": {"Cu–O": {"least_angstrom": 2.02, "mean_angstrom": 2.63, "film_atoms": 10, "film_atoms_near_the_least": 5, "near_means_within_angstrom": 0.35}, "Cu–La": {"least_angstrom": 2.75, "mean_angstrom": 3.44, "film_atoms": 10, "film_atoms_near_the_least": 3, "near_means_within_angstrom": 0.35}, "Cu–Al": {"least_angstrom": 2.7, "mean_angstrom": 3.49, "film_atoms": 10, "film_atoms_near_the_least": 3, "near_means_within_angstrom": 0.35}}, "in_the_top_angstrom_of_a_cell_of_the_bare_face": "2 O and 2 La", "area_angstrom2": 70.0, "film_principal_strains": [0.063, 0.0387], "angle_as_laid_between_film_shortest_in_plane_bond_and_face_shortest_repeat_degrees": 0.0, "k_mesh": [5, 2, 1], "electron_barrier_with_HSE06_edges_eV": 1.63, "ceramic_HSE06_gap_on_its_mesh_eV": 5.29, "barrier_range_over_the_middle_atoms_eV": 0.41, "barrier_definition": "The bulk's HSE06 conduction edge, lined up on the electrostatic potential at the slab's middle atoms, less the slab's r²SCAN+rVV10 Fermi level. The range is the span of those atoms' line-ups. That span is between single sites of a thin, relaxed slab, and isn't the mean's error. In 173 test designs the innermost atoms alone moved the mean by at most about 0.25 eV.", "bulk_HSE06_and_r2SCAN_edges_seconds_on_16_CPUs": 36, "crystals": ["LaAlO₃ is indexed in R-3c, with a = 5.353 Å, c = 13.077 Å, as DFT relaxed it. It started from the Crystallography Open Database's entry 1521190, which PET-MAD relaxed first."], "structure_relaxed_by_PET_MAD": {"cell_angstrom": [[-2.028, 4.954, 0.0], [-12.102, -4.954, 0.0], [0.0, 0.0, 27.251]], "elements": ["O", "O", "O", "La", "La", "Al", "Al", "O", "O", "O", "O", "O", "O", "La", "La", "Al", "Al", "O", "O", "O", "O", "O", "O", "La", "La", "Al", "Al", "O", "O", "O", "O", "O", "O", "La", "La", "Al", "Al", "O", "O", "O", "O", "O", "O", "La", "La", "Al", "Al", "O", "O", "O", "O", "O", "O", "La", "La", "Al", "Al", "O", "O", "O", "Cu", "Cu", "Cu", "Cu", "Cu", "Cu", "Cu", "Cu", "Cu", "Cu", "Cu", "Cu", "Cu", "Cu", "Cu", "Cu", "Cu", "Cu", "Cu", "Cu", "Cu", "Cu", "Cu", "Cu", "Cu", "Cu", "Cu", "Cu", "Cu", "Cu", "Cu", "Cu", "Cu", "Cu", "Cu", "Cu", "Cu", "Cu", "Cu", "Cu"], "positions_angstrom": [[-9.143, -3.412, 5.501], [-4.887, 3.45, 5.5], [-2.165, 1.704, 6.619], [-9.204, 1.975, 6.414], [-1.154, -0.43, 6.414], [-4.099, -1.662, 6.667], [-12.167, 0.79, 6.666], [-8.427, -0.256, 6.62], [-12.676, -0.862, 6.94], [-5.618, -0.837, 6.94], [-6.52, 1.701, 7.312], [-11.534, -3.302, 7.31], [-11.018, 1.032, 8.05], [-4.028, 1.285, 8.011], [-10.05, -1.262, 8.011], [-1.026, 2.49, 7.869], [-7.066, -0.016, 7.87], [-3.108, -1.03, 8.05], [-7.554, -1.738, 8.636], [-2.582, 3.373, 8.636], [-1.46, 0.888, 8.992], [-8.498, 0.82, 8.993], [-5.961, 0.223, 9.473], [-11.146, -4.558, 9.594], [-7.12, 2.866, 9.595], [-10.082, 1.654, 9.596], [-2.006, -0.817, 9.596], [-12.173, -1.861, 9.473], [-4.518, 2.408, 10.194], [-9.612, -2.408, 10.194], [-10.572, 0.062, 10.526], [-3.474, -0.032, 10.48], [-2.958, 4.363, 11.143], [-8.029, -0.401, 11.028], [-1.96, 2.094, 11.004], [-5.055, 0.817, 11.041], [-11.085, -1.655, 11.079], [-7.145, -2.715, 11.164], [-11.638, -3.341, 11.738], [-6.611, 1.666, 11.686], [-5.547, -0.766, 11.959], [-12.556, -0.857, 12.0], [-10.012, -1.49, 12.727], [-3.062, -1.232, 12.596], [-11.087, 1.182, 12.736], [-14.146, -0.01, 12.754], [-6.049, -2.452, 12.74], [-4.155, 1.399, 12.64], [-8.528, 0.783, 13.301], [-1.598, 0.823, 13.299], [-2.497, 3.326, 13.594], [-7.507, -1.639, 13.623], [-6.732, 2.808, 14.062], [-12.079, -2.052, 14.138], [-6.058, 0.476, 14.102], [-8.98, -0.747, 14.085], [-2.964, 1.691, 13.965], [-11.069, -4.314, 14.164], [-3.903, 0.954, 15.213], [-10.47, -0.308, 14.966], [-14.662, -3.414, 16.673], [-12.36, -2.416, 16.868], [-9.856, -1.505, 16.573], [-7.476, -0.468, 16.709], [-17.138, -4.431, 16.808], [-15.72, -0.944, 16.658], [-13.398, 0.242, 16.298], [-10.86, 1.042, 16.454], [-8.459, 2.009, 16.622], [-18.212, -1.949, 16.579], [-16.449, -2.639, 18.306], [-14.047, -1.618, 18.283], [-11.61, -0.626, 18.258], [-9.21, 0.291, 18.278], [-6.774, 1.295, 18.287], [-15.395, -5.204, 18.316], [-12.975, -4.215, 18.289], [-10.53, -3.228, 18.22], [-8.195, -2.25, 18.228], [-5.746, -1.229, 18.3], [-14.724, -3.426, 19.971], [-12.303, -2.436, 19.971], [-9.882, -1.445, 19.971], [-7.462, -0.454, 19.971], [-17.144, -4.417, 19.971], [-15.738, -0.949, 19.971], [-13.317, 0.042, 19.971], [-10.896, 1.032, 19.971], [-8.476, 2.023, 19.971], [-18.158, -1.94, 19.971], [-16.441, -2.683, 21.751], [-14.02, -1.692, 21.751], [-11.6, -0.702, 21.751], [-9.179, 0.289, 21.751], [-6.759, 1.28, 21.751], [-15.427, -5.16, 21.751], [-13.006, -4.17, 21.751], [-10.586, -3.179, 21.751], [-8.165, -2.188, 21.751], [-5.745, -1.197, 21.751]]}, "structure_relaxed_by_DFT": {"cell_angstrom": [[-2.028, 4.954, 0.0], [-12.102, -4.954, 0.0], [0.0, 0.0, 27.251]], "elements": ["O", "O", "O", "La", "La", "Al", "Al", "O", "O", "O", "O", "O", "O", "La", "La", "Al", "Al", "O", "O", "O", "O", "O", "O", "La", "La", "Al", "Al", "O", "O", "O", "O", "O", "O", "La", "La", "Al", "Al", "O", "O", "O", "O", "O", "O", "La", "La", "Al", "Al", "O", "O", "O", "O", "O", "O", "La", "La", "Al", "Al", "O", "O", "O", "Cu", "Cu", "Cu", "Cu", "Cu", "Cu", "Cu", "Cu", "Cu", "Cu", "Cu", "Cu", "Cu", "Cu", "Cu", "Cu", "Cu", "Cu", "Cu", "Cu", "Cu", "Cu", "Cu", "Cu", "Cu", "Cu", "Cu", "Cu", "Cu", "Cu", "Cu", "Cu", "Cu", "Cu", "Cu", "Cu", "Cu", "Cu", "Cu", "Cu"], "positions_angstrom": [[-9.143, -3.412, 5.501], [-4.887, 3.45, 5.5], [-2.165, 1.704, 6.619], [-9.204, 1.975, 6.414], [-1.154, -0.43, 6.414], [-4.099, -1.662, 6.667], [-12.167, 0.79, 6.666], [-8.427, -0.256, 6.62], [-12.676, -0.862, 6.94], [-5.618, -0.837, 6.94], [-6.52, 1.701, 7.312], [-11.534, -3.302, 7.31], [-11.018, 1.032, 8.05], [-4.028, 1.285, 8.011], [-10.05, -1.262, 8.011], [-1.026, 2.49, 7.869], [-7.066, -0.016, 7.87], [-3.108, -1.03, 8.05], [-7.554, -1.738, 8.636], [-2.582, 3.373, 8.636], [-1.46, 0.888, 8.992], [-8.498, 0.82, 8.993], [-5.961, 0.223, 9.473], [-11.146, -4.558, 9.594], [-7.12, 2.866, 9.595], [-10.082, 1.654, 9.596], [-2.006, -0.817, 9.596], [-12.173, -1.861, 9.473], [-4.518, 2.408, 10.194], [-9.612, -2.408, 10.194], [-10.573, 0.062, 10.534], [-3.469, -0.032, 10.484], [-2.95, 4.357, 11.136], [-8.048, -0.413, 11.063], [-1.976, 2.092, 11.025], [-5.058, 0.82, 11.044], [-11.089, -1.658, 11.09], [-7.141, -2.705, 11.153], [-11.644, -3.351, 11.708], [-6.622, 1.665, 11.671], [-5.543, -0.764, 11.95], [-12.562, -0.866, 12.005], [-9.996, -1.494, 12.727], [-3.053, -1.214, 12.628], [-11.08, 1.185, 12.765], [-14.143, 0.002, 12.746], [-6.043, -2.445, 12.729], [-4.158, 1.414, 12.629], [-8.543, 0.792, 13.292], [-1.61, 0.84, 13.268], [-2.535, 3.34, 13.59], [-7.5, -1.615, 13.592], [-6.722, 2.808, 14.052], [-12.086, -2.039, 14.169], [-6.063, 0.471, 14.105], [-8.976, -0.737, 14.113], [-2.975, 1.697, 13.955], [-11.089, -4.29, 14.152], [-3.903, 0.915, 15.176], [-10.515, -0.27, 14.903], [-14.659, -3.423, 16.664], [-12.359, -2.425, 16.876], [-9.857, -1.488, 16.554], [-7.5, -0.474, 16.669], [-17.135, -4.444, 16.797], [-15.738, -0.955, 16.604], [-13.419, 0.223, 16.313], [-10.877, 1.051, 16.42], [-8.471, 1.999, 16.576], [-18.219, -1.948, 16.525], [-16.464, -2.634, 18.246], [-14.064, -1.608, 18.224], [-11.618, -0.614, 18.2], [-9.22, 0.302, 18.231], [-6.788, 1.297, 18.226], [-15.4, -5.218, 18.263], [-12.995, -4.233, 18.25], [-10.53, -3.218, 18.184], [-8.192, -2.25, 18.193], [-5.759, -1.245, 18.244], [-14.732, -3.429, 19.887], [-12.312, -2.438, 19.887], [-9.892, -1.447, 19.887], [-7.471, -0.456, 19.887], [-17.153, -4.42, 19.887], [-15.746, -0.952, 19.887], [-13.326, 0.039, 19.887], [-10.906, 1.03, 19.887], [-8.485, 2.021, 19.887], [-18.167, -1.942, 19.887], [-16.45, -2.686, 21.667], [-14.029, -1.695, 21.667], [-11.609, -0.704, 21.667], [-9.188, 0.287, 21.667], [-6.768, 1.278, 21.667], [-15.436, -5.163, 21.667], [-13.015, -4.172, 21.667], [-10.595, -3.181, 21.667], [-8.174, -2.19, 21.667], [-5.754, -1.199, 21.667]]}, "run_times": ["search of a film's placings with PET-MAD (100 atoms): 133 s on 16 vCPUs (AMD EPYC).", "r²SCAN+rVV10 relaxation of a slab, 5 runs (40 to 100 atoms): 52 to 498 s each on 16 vCPUs (AMD EPYC, Intel Xeon).", "r²SCAN+rVV10 levels of a slab (100 atoms): 80 s on 16 vCPUs (AMD EPYC)."]}